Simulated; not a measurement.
{"formula": "YCuO3", "space_group": "Pnma", "property": "infrared spectrum", "method": {"name": "r²SCAN, from the harmonic vibrations at Γ and the Born charges", "program": "dft", "known_error": "In our tests of r²SCAN on 200 measured infrared and Raman lines of 41 crystals, half of the frequencies were within 1.6% and nine in ten within 7%, soft ones worst, but no intensity was compared with a measurement."}, "notes": ["By symmetry, the optical modes are 7Ag + 5B1g + 7B2g + 5B3g, seen in Raman spectra alone; 9B1u + 7B2u + 9B3u, seen in infrared spectra alone; and 8Au, seen in neither.", "Only a few kinds of bond are examined in naming a mode's motion, so it may also stretch others.", "The lines are at their harmonic, transverse frequencies. Stability away from Γ wasn't calculated. Intensities are areas, averaged over directions and for a mole of the formula as it's written. A relative one has the largest as 100, and is null where symmetry forbids the line. Brackets give the direction of the field that is absorbed. Only the main shares of the kinetic energy are given."], "caution": "Some of these results are doubtful; see the notes after them.", "structure": {"cell": {"a": 6.22, "b": 6.959, "c": 5.199}, "sites": [["Y", "4c", 0.1039, 0.25, 0.4757], ["Cu", "4a", 0, 0, 0], ["O", "4c", 0.4555, 0.25, 0.6192], ["O", "8d", 0.155, 0.5495, 0.7074]], "relaxed_in": "r²SCAN", "starting_structure": "a calculated one from the Materials Project"}, "values": {"infrared_active_lines": 25, "strongest_line_cm-1": 405, "its_intensity_km_per_mol": 448, "total_intensity_km_per_mol": 2908, "highest_polar_longitudinal_frequency_cm-1": 667, "lines": [{"frequency_cm-1": 95, "symmetry": "Au", "relative_intensity": null, "raman_active": false, "kinetic_energy": "Y 51%, Cu 42%"}, {"frequency_cm-1": 100, "symmetry": "B3u (∥ a)", "relative_intensity": 0, "raman_active": false, "kinetic_energy": "Y 49%, Cu 38%"}, {"frequency_cm-1": 133, "symmetry": "B1u (∥ c)", "relative_intensity": 0, "raman_active": false, "kinetic_energy": "Cu 59%, Y 32%"}, {"frequency_cm-1": 145, "symmetry": "Ag", "relative_intensity": null, "raman_active": true, "kinetic_energy": "Y 93%"}, {"frequency_cm-1": 149, "symmetry": "B2g", "relative_intensity": null, "raman_active": true, "kinetic_energy": "Y 97%"}, {"frequency_cm-1": 164, "symmetry": "Au", "relative_intensity": null, "raman_active": false, "kinetic_energy": "Cu 64%, O 33%"}, {"frequency_cm-1": 173, "symmetry": "B2u (∥ b)", "relative_intensity": 4, "raman_active": false, "kinetic_energy": "Cu 85%"}, {"frequency_cm-1": 180, "symmetry": "Ag", "relative_intensity": null, "raman_active": true, "kinetic_energy": "Y 96%"}, {"frequency_cm-1": 193, "symmetry": "Au", "relative_intensity": null, "raman_active": false, "kinetic_energy": "Cu 55%, Y 27%, O 18%"}, {"frequency_cm-1": 194, "symmetry": "B1u (∥ c)", "relative_intensity": 0, "raman_active": false, "kinetic_energy": "Y 48%, Cu 42%"}, {"frequency_cm-1": 194, "symmetry": "B2u (∥ b)", "relative_intensity": 23, "raman_active": false, "kinetic_energy": "Y 44%, Cu 35%, O 20%"}, {"frequency_cm-1": 199, "symmetry": "B3g", "relative_intensity": null, "raman_active": true, "kinetic_energy": "Y 100%"}, {"frequency_cm-1": 203, "symmetry": "B1u (∥ c)", "relative_intensity": 58, "raman_active": false, "kinetic_energy": "Y 47%, Cu 29%, O 24%"}, {"frequency_cm-1": 210, "symmetry": "Au", "relative_intensity": null, "raman_active": false, "kinetic_energy": "Cu 59%, O 24%, Y 17%"}, {"frequency_cm-1": 214, "symmetry": "B3u (∥ a)", "relative_intensity": 6, "raman_active": false, "kinetic_energy": "Cu 56%, Y 43%"}, {"frequency_cm-1": 220, "symmetry": "B2g", "relative_intensity": null, "raman_active": true, "kinetic_energy": "Y 94%"}, {"frequency_cm-1": 229, "symmetry": "B1g", "relative_intensity": null, "raman_active": true, "kinetic_energy": "Y 94%"}, {"frequency_cm-1": 234, "symmetry": "B2u (∥ b)", "relative_intensity": 0, "raman_active": false, "kinetic_energy": "Cu 64%, O 35%"}, {"frequency_cm-1": 246, "symmetry": "B3u (∥ a)", "relative_intensity": 17, "raman_active": false, "kinetic_energy": "Y 43%, Cu 36%, O 21%"}, {"frequency_cm-1": 280, "symmetry": "B3u (∥ a)", "relative_intensity": 18, "raman_active": false, "kinetic_energy": "Cu 57%, O 31%"}, {"frequency_cm-1": 299, "symmetry": "B1u (∥ c)", "relative_intensity": 0, "raman_active": false, "kinetic_energy": "Cu 51%, O 31%, Y 18%"}, {"frequency_cm-1": 304, "symmetry": "B1g", "relative_intensity": null, "raman_active": true, "kinetic_energy": "O 98%"}, {"frequency_cm-1": 317, "symmetry": "Ag", "relative_intensity": null, "raman_active": true, "kinetic_energy": "O 99%"}, {"frequency_cm-1": 320, "symmetry": "B2u (∥ b)", "relative_intensity": 6, "raman_active": false, "kinetic_energy": "O 77%, Cu 20%"}, {"frequency_cm-1": 321, "symmetry": "Ag", "relative_intensity": null, "raman_active": true, "kinetic_energy": "O 96%"}, {"frequency_cm-1": 330, "symmetry": "B3u (∥ a)", "relative_intensity": 24, "raman_active": false, "kinetic_energy": "O 90%"}, {"frequency_cm-1": 333, "symmetry": "B2g", "relative_intensity": null, "raman_active": true, "kinetic_energy": "O 94%"}, {"frequency_cm-1": 339, "symmetry": "B1g", "relative_intensity": null, "raman_active": true, "kinetic_energy": "O 96%"}, {"frequency_cm-1": 342, "symmetry": "B3g", "relative_intensity": null, "raman_active": true, "kinetic_energy": "O 100%"}, {"frequency_cm-1": 345, "symmetry": "B1u (∥ c)", "relative_intensity": 80, "raman_active": false, "kinetic_energy": "O 87%"}, {"frequency_cm-1": 356, "symmetry": "B3g", "relative_intensity": null, "raman_active": true, "kinetic_energy": "O 100%"}, {"frequency_cm-1": 359, "symmetry": "Au", "relative_intensity": null, "raman_active": false, "kinetic_energy": "O 83%, Cu 17%"}, {"frequency_cm-1": 367, "symmetry": "B2g", "relative_intensity": null, "raman_active": true, "kinetic_energy": "O 99%"}, {"frequency_cm-1": 374, "symmetry": "Ag", "relative_intensity": null, "raman_active": true, "kinetic_energy": "O 94%"}, {"frequency_cm-1": 389, "symmetry": "Au", "relative_intensity": null, "raman_active": false, "kinetic_energy": "O 85%"}, {"frequency_cm-1": 403, "symmetry": "B3u (∥ a)", "relative_intensity": 64, "raman_active": false, "kinetic_energy": "O 71%, Cu 27%"}, {"frequency_cm-1": 405, "symmetry": "B2u (∥ b)", "relative_intensity": 100, "raman_active": false, "kinetic_energy": "O 79%, Cu 19%"}, {"frequency_cm-1": 407, "symmetry": "B2g", "relative_intensity": null, "raman_active": true, "kinetic_energy": "O 99%"}, {"frequency_cm-1": 436, "symmetry": "B1u (∥ c)", "relative_intensity": 24, "raman_active": false, "kinetic_energy": "O 59%, Cu 41%"}, {"frequency_cm-1": 484, "symmetry": "B1g", "relative_intensity": null, "raman_active": true, "kinetic_energy": "O 100%", "motion": "stretches Cu–O"}, {"frequency_cm-1": 499, "symmetry": "B1u (∥ c)", "relative_intensity": 16, "raman_active": false, "kinetic_energy": "O 96%"}, {"frequency_cm-1": 499, "symmetry": "B3g", "relative_intensity": null, "raman_active": true, "kinetic_energy": "O 100%", "motion": "stretches Cu–O"}, {"frequency_cm-1": 505, "symmetry": "Ag", "relative_intensity": null, "raman_active": true, "kinetic_energy": "O 100%", "motion": "stretches Cu–O"}, {"frequency_cm-1": 508, "symmetry": "B3u (∥ a)", "relative_intensity": 0, "raman_active": false, "kinetic_energy": "O 97%"}, {"frequency_cm-1": 521, "symmetry": "Ag", "relative_intensity": null, "raman_active": true, "kinetic_energy": "O 99%"}, {"frequency_cm-1": 536, "symmetry": "B2g", "relative_intensity": null, "raman_active": true, "kinetic_energy": "O 99%"}, {"frequency_cm-1": 542, "symmetry": "B1u (∥ c)", "relative_intensity": 17, "raman_active": false, "kinetic_energy": "O 88%"}, {"frequency_cm-1": 545, "symmetry": "B3u (∥ a)", "relative_intensity": 0, "raman_active": false, "kinetic_energy": "O 78%, Cu 21%"}, {"frequency_cm-1": 579, "symmetry": "B2g", "relative_intensity": null, "raman_active": true, "kinetic_energy": "O 100%"}, {"frequency_cm-1": 589, "symmetry": "B2u (∥ b)", "relative_intensity": 4, "raman_active": false, "kinetic_energy": "O 71%, Cu 29%", "motion": "stretches Cu–O"}, {"frequency_cm-1": 592, "symmetry": "Au", "relative_intensity": null, "raman_active": false, "kinetic_energy": "O 66%, Cu 34%", "motion": "stretches Cu–O"}, {"frequency_cm-1": 600, "symmetry": "B1g", "relative_intensity": null, "raman_active": true, "kinetic_energy": "O 99%", "motion": "stretches Cu–O"}, {"frequency_cm-1": 611, "symmetry": "B1u (∥ c)", "relative_intensity": 72, "raman_active": false, "kinetic_energy": "O 71%, Cu 28%", "motion": "stretches Cu–O"}, {"frequency_cm-1": 613, "symmetry": "B3g", "relative_intensity": null, "raman_active": true, "kinetic_energy": "O 100%", "motion": "stretches Cu–O"}, {"frequency_cm-1": 615, "symmetry": "B3u (∥ a)", "relative_intensity": 29, "raman_active": false, "kinetic_energy": "O 72%, Cu 27%", "motion": "stretches Cu–O"}, {"frequency_cm-1": 630, "symmetry": "Au", "relative_intensity": null, "raman_active": false, "kinetic_energy": "O 85%, Cu 15%", "motion": "stretches Cu–O"}, {"frequency_cm-1": 638, "symmetry": "B2u (∥ b)", "relative_intensity": 84, "raman_active": false, "kinetic_energy": "O 83%, Cu 17%", "motion": "stretches Cu–O"}]}, "ground_state": {"method": "r²SCAN", "program": "dft", "energy_above_hull_meV_per_atom": 31, "magnetic_order": "none"}, "notes_on_the_results": {"notes": ["The second strongest line, at 638 cm⁻¹, is 84% as strong as the strongest, so a small error could make them change places.", "The Born charges, as means over directions and each element's atoms, are 3.82 for Y, 1.92 for Cu and −1.91 for O. A line's dipole needn't follow from the mean Born charges, since their principal values run from 0.99 to 2.72 for Cu and from −2.61 to −1.05 for O.", "The remaining notes are on the crystal's structure and ground state.", "Another structure of this formula, one from Alexandria in space group Pbcm, lies 23 meV per atom below the crystal.", "In r²SCAN, a gap as narrow as this crystal's is often half the real one, or less."]}, "run_times": {"this_property": ["r²SCAN DFPT Γ-point phonons, permittivity and Born charges with their ground state (20 atoms, 180 k-points, further k-points of its own for the field's response): 7.2 min on 16 vCPUs (Intel Xeon)."]}}